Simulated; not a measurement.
{"formula": "Rh3Ir4Pt2", "space_group": "C2/m", "property": "relaxed structure and formation energy", "method": {"name": "r²SCAN", "program": "dft", "known_error": "On alloys and other crystals with few anions or none in our tests, it missed measured formation enthalpies by 0.05 eV per atom and volumes by 1.5% on average. Its competing phases and elements may have used any of our builds. Put on one zero, their energies agreed within 0.13 meV per atom in nine of ten, but about one magnetic run in fifty ended in another state."}, "notes": ["A learned potential took the relaxation's first steps, and DFT finished it. No distortion of lower symmetry was looked for, except any that an order of spins or orbitals brings, so the crystal may be unstable against one.", "The values with spin–orbit coupling rest on a further run, with no atom moved. All the others leave it out.", "The hull is built from a list of measured and predicted phases of these elements, in the same method. Most of those were relaxed by a learned potential and then loosely by DFT, which in a few left the potential's cell as it was.", "In our tests the cohesive energies of 22 transition metals missed by 0.4 eV per atom on average, and a compound carries its elements' errors in proportion.", "The states at the Fermi level are averaged over about 0.1 eV.", "A label such as Rh1 counts that element's sites, in the structure's order.", "The formation energy is relative to fcc Rh, fcc Ir and fcc Pt.", "Our list of phases has no other structure of this formula, so none was compared."], "values": {"formation_energy_eV_per_atom": -0.008, "energy_above_hull_meV_per_atom": 26, "cohesive_energy_eV_per_atom": 6.25, "band_gap_eV": 0.0, "states_at_fermi_level_per_eV_per_atom": 1.15, "unenhanced_sommerfeld_coefficient_mJ_per_K2_per_mol_of_atoms": 2.71, "density_g_per_cm3": 18.97, "volume_Å3_per_atom": 14.28, "magnetic_order": "none", "formation_energy_with_spin_orbit_eV_per_atom": -0.016, "band_gap_with_spin_orbit_eV": 0.0, "states_at_fermi_level_with_spin_orbit_per_eV_per_atom": 1.14, "dimensions_of_bonding": 3, "is_polar": false, "nearest_neighbours_Å": {"Ir–Ir": 2.65, "Rh–Ir": 2.65, "Rh–Pt": 2.71}, "neighbours": {"Rh1": "4 Pt at 2.71 Å, 2 Rh at 2.75 Å and 6 Ir at 2.75 Å [cuboctahedron]", "Rh2": "7 Ir at 2.65 to 2.74 Å, 2 Rh at 2.65 and 2.75 Å and 3 Pt (2 at 2.75 and 1 at 2.78 Å) [cuboctahedron]", "Ir1": "5 Ir (2 at 2.65, 1 at 2.67 and 2 at 2.70 Å), 4 Rh (1 at 2.65, 2 at 2.74 and 1 at 2.75 Å) and 3 Pt (2 at 2.77 and 1 at 2.79 Å) [cuboctahedron]", "Ir2": "6 Rh (2 at 2.67, 2 at 2.72 and 2 at 2.75 Å), 4 Ir (1 at 2.67, 1 at 2.68 and 2 at 2.70 Å) and 2 Pt at 2.74 and 2.75 Å [cuboctahedron]", "Pt": "5 Rh (2 at 2.71, 2 at 2.75 and 1 at 2.78 Å), 5 Ir at 2.74 to 2.79 Å and 2 Pt at 2.75 Å [cuboctahedron]"}, "lowest_mixture_of_other_formulas": [{"formula": "Rh2IrPt", "space_group": "P4/mmm", "share_of_atoms": 0.547, "formation_energy_eV_per_atom": -0.05, "structure_is_from": "our own calculations"}, {"formula": "RhIr8", "space_group": "I4/mmm", "share_of_atoms": 0.346, "formation_energy_eV_per_atom": -0.012, "structure_is_from": "Alexandria"}, {"formula": "RhPt4", "space_group": "I4/m", "share_of_atoms": 0.107, "formation_energy_eV_per_atom": -0.02, "structure_is_from": "Alexandria"}], "energy_above_that_mixture_meV_per_atom": 26}, "structure": {"cell": {"a": 11.538, "b": 3.845, "c": 6.103, "beta": 108.35}, "sites": [["Rh", "2a", 0, 0, 0], ["Rh", "4i", 0.109, 0, 0.6596], ["Ir", "4i", 0.2219, 0, 0.3428], ["Ir", "4i", 0.4425, 0, 0.6595], ["Pt", "4i", 0.3351, 0, 0.0004]], "relaxed_in": "r²SCAN", "before_relaxation": {"source": "a calculated one from the Alexandria database", "space_group": "C2/m", "cell": {"a": 11.647, "b": 3.882, "c": 6.149, "beta": 108.38}, "sites": [["Rh", "2a", 0, 0, 0], ["Rh", "4i", 0.1091, 0, 0.6599], ["Ir", "4i", 0.2218, 0, 0.3426], ["Ir", "4i", 0.4423, 0, 0.6596], ["Pt", "4i", 0.3348, 0, 0]]}}, "notes_on_the_results": {"notes": ["No lower state came from starting with parallel or opposed spins."]}, "run_times": {"relaxation_and_ground_state": ["The learned potential PET-MAD, first guess at the structure, which DFT may not use (9 atoms): 8 s on 4 vCPUs (AMD EPYC).", "r²SCAN single point, 4 runs (9 atoms): from 14 s (270 k-points, light settings) to 18 s (288 k-points, light settings) on 4 vCPUs (Intel Xeon), summing to 65 s.", "r²SCAN single point, 18 runs: from 7 s (9 atoms, 270 k-points, spin-polarised, light settings) to 45 s (18 atoms, 144 k-points, spin-polarised, light settings) on 16 vCPUs (Intel Xeon), summing to 5.4 min.", "r²SCAN relaxation, 2 runs (9 atoms): 9 s (288 k-points, 5 steps) and 25 s (784 k-points, 4 steps) on 16 vCPUs (Intel Xeon).", "r²SCAN single point with band energies (9 atoms, 360 k-points, bands at 465 k-points): 24 s on 16 vCPUs (Intel Xeon).", "r²SCAN single point with density of states (9 atoms, 240 k-points, 1,920-point k-mesh for the density of states): 22 s on 16 vCPUs (Intel Xeon).", "r²SCAN+SOC single point with density of states (9 atoms, 240 k-points, 1,920-point k-mesh for the density of states): 2.6 min on 16 vCPUs (Intel Xeon).", "Together these used 2.6 vCPU-hours."]}}